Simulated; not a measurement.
{"formula": "Bi3CuS5", "space_group": "C2/m", "property": "Seebeck coefficient against doping and temperature", "of": {"carriers": "holes"}, "method": {"name": "Boltzmann equation at a constant relaxation time, on HSE06's bands with spin–orbit coupling, as our own script fitted them to its levels and r²SCAN's", "program": "The DFT code and BoltzTraP2 26.3.1", "known_error": "In our tests on five undoped semimetals at 300 K, it had the wrong sign in two, and missed the measured coefficients by 8 to 79 μV/K, while it gave another, Fe₂VAl, a false gap of about 1 eV. In later tests with the DFT code on ScAs and WSi₂, whose bands overlap by over 1 eV, it had the right signs, and missed their small coefficients by up to 7 μV/K. In our tests on 16 doped crystals with gaps under 1 eV in r²SCAN, it missed 66 measured coefficients by 20 μV/K in the median, and nine in ten by under 70. Our checks add no k-points between the lines that a note describes, so a value can occasionally be off by several times what they show, above all where many bands cross near an edge, as in a supercell."}, "notes": ["The undoped values hang on the gap, and the coefficient above all on the assumption that electrons and holes have the same relaxation time. At 300 K they hold only for a perfect crystal, since a real one's defects can outnumber so few carriers.", "Each mass is that of one parabolic band with as many holes and the same conductivity or Seebeck coefficient. Those are of the holes alone, and count the undoped crystal's own among them.", "The values without an axis are for grains of all orientations side by side. In so low a symmetry the axes are the conductivity's principal ones, which are found anew at each doping and temperature.", "While one sign of carrier conducts, the coefficient depends on how the relaxation time changes with energy, and not on its length. The second set of values has scattering in proportion to the density of states, which in doped crystals missed measurements by more, nearly always falling short, and sometimes had the wrong sign.", "Doping only moves the Fermi level in the static crystal's bands, which is crude at 10²¹ per cm³. Phonon drag and polarons are left out, and whether the crystal can be so doped or so heated isn't calculated.", "The remaining notes are on the crystal's structure and ground state.", "The ground state's two gaps alone don't show whether spin–orbit coupling has inverted the bands.", "r²SCAN puts Cu's and Ag's filled d levels too high, so such a compound's gap is typically 0.6 to 1.1 eV too narrow, and can close.", "With spin–orbit coupling a gap in r²SCAN is usually too narrow, unless the bands are inverted, so it needn't be nearer the real one than the gap without."], "caution": "Some of these results are doubtful; see the notes after them.", "structure": {"cell": {"a": 13.255, "b": 4.031, "c": 16.4, "beta": 94.68}, "sites": [["Bi", "4i", 0.0362, 0, 0.2781], ["Bi", "4i", 0.2264, 0, 0.6051], ["Bi", "4i", 0.2857, 0, 0.1041], ["Cu", "2a", 0, 0, 0], ["Cu", "2d", 0, 0.5, 0.5], ["S", "4i", 0.0623, 0, 0.8754], ["S", "4i", 0.1475, 0, 0.4395], ["S", "4i", 0.3327, 0, 0.7567], ["S", "4i", 0.3505, 0, 0.9608], ["S", "4i", 0.4281, 0, 0.3719]], "relaxed_in": "r²SCAN", "starting_structure": "a guess, made by putting other elements into another crystal's structure, and relaxing or resizing it with learned potentials"}, "values": {"net_doping_per_cm3": [1e+18, 1e+19, 1e+20, 1e+21], "seebeck_coefficient_microvolt_per_K": {"300 K": [444, 247, 79, 53], "600 K": [86, 321, 175, 84], "900 K": [-24, 123, 237, 108]}, "seebeck_coefficient_with_scattering_by_density_of_states_microvolt_per_K": {"300 K": [419, 222, 43, 13], "600 K": [50, 259, 90, 9], "900 K": [-101, 16, 130, 19]}, "seebeck_coefficient_by_axis_microvolt_per_K": {"best conducting": {"300 K": [456, 259, 81, 60], "600 K": [7, 313, 168, 93], "900 K": [-89, 56, 222, 117]}, "second": {"300 K": [436, 242, 86, 45], "600 K": [233, 344, 194, 75], "900 K": [116, 242, 261, 98]}, "third": {"300 K": [412, 212, 13, 51], "600 K": [156, 264, 104, 98], "900 K": [-3, 119, 186, 130]}}, "conductivity_over_relaxation_time_1e18_per_ohm_m_s": {"300 K": [0.05, 0.5, 4.5, 28], "600 K": [0.14, 0.45, 3.9, 25], "900 K": [0.75, 0.78, 3.3, 23]}, "conductivity_over_relaxation_time_by_axis_1e18_per_ohm_m_s": {"best conducting": {"300 K": [0.077, 0.78, 7.7, 40], "600 K": [0.27, 0.74, 6.4, 37], "900 K": [1.5, 1.4, 5.2, 33]}, "second": {"300 K": [0.056, 0.55, 4.8, 39], "600 K": [0.13, 0.5, 4.5, 36], "900 K": [0.66, 0.8, 4.1, 33]}, "third": {"300 K": [0.018, 0.17, 0.8, 2.7], "600 K": [0.029, 0.1, 0.62, 2.5], "900 K": [0.11, 0.13, 0.47, 2.5]}}, "undoped_seebeck_coefficient_microvolt_per_K": {"300 K": -107, "600 K": -56, "900 K": -41}, "undoped_seebeck_coefficient_with_scattering_by_density_of_states_microvolt_per_K": {"300 K": -19, "600 K": -79, "900 K": -113}, "undoped_seebeck_coefficient_by_axis_microvolt_per_K": {"best conducting": {"300 K": -252, "600 K": -132, "900 K": -104}, "second": {"300 K": 151, "600 K": 107, "900 K": 98}, "third": {"300 K": 160, "600 K": 43, "900 K": -19}}, "undoped_conductivity_over_relaxation_time_1e18_per_ohm_m_s": {"300 K": 0.0017, "600 K": 0.14, "900 K": 0.75}, "undoped_conductivity_over_relaxation_time_by_axis_1e18_per_ohm_m_s": {"best conducting": {"300 K": 0.0033, "600 K": 0.28, "900 K": 1.5}, "second": {"300 K": 0.0014, "600 K": 0.12, "900 K": 0.65}, "third": {"300 K": 0.00044, "600 K": 0.027, "900 K": 0.11}}, "undoped_carriers_of_each_sign_per_cm3": {"300 K": 1.5e+16, "600 K": 1.4e+18, "900 K": 8.8e+18}, "fermi_level_below_the_valence_band_top_eV": {"300 K": [-0.08, -0.01, 0.1, 0.3], "600 K": [-0.17, -0.08, 0.07, 0.29], "900 K": [-0.19, -0.15, 0.01, 0.26]}, "conductivity_mass_in_electron_masses": {"300 K": [0.56, 0.56, 0.63, 1.0], "600 K": [0.65, 0.66, 0.73, 1.1], "900 K": [0.82, 0.82, 0.88, 1.2]}, "seebeck_mass_in_electron_masses": {"300 K": [0.68, 0.66, 0.59, 1.8], "600 K": [0.73, 0.73, 0.83, 1.5], "900 K": [0.93, 0.94, 1.0, 1.3]}, "highest_power_factor_over_relaxation_time_1e10_W_per_m_K2_s": {"300 K": 8.3, "600 K": 20, "900 K": 29}, "doping_at_that_power_factor_per_cm3": {"300 K": 7e+20, "600 K": 7e+20, "900 K": 6e+20}, "seebeck_coefficient_at_that_power_factor_microvolt_per_K": {"300 K": 62, "600 K": 104, "900 K": 137}, "with_a_coefficient_of_at_least_100_microvolt_per_K": {"highest_power_factor_over_relaxation_time_1e10_W_per_m_K2_s": {"300 K": 3.7}, "doping_at_that_power_factor_per_cm3": {"300 K": 3e+19}, "seebeck_coefficient_at_that_power_factor_microvolt_per_K": {"300 K": 162}}, "gap_of_these_bands_eV": 0.38}, "ground_state": {"method": "r²SCAN", "program": "dft", "energy_above_hull_meV_per_atom": 40, "magnetic_order": "none"}, "notes_on_the_results": {"notes": ["The bands are r²SCAN's, corrected by a fit to HSE06's own levels at 48 k-points. Near the edges the fit misses a point that is left out of it by about 17 meV, on average.", "The bands have a gap of 0.38 eV, against a gap of 0.09 eV in r²SCAN with spin–orbit coupling. HSE06 was made self-consistent on a thin k-mesh, which can widen a narrow gap by about 0.05 eV.", "The sums count the calculated bands' states within 1.2 eV of the band edges, with BoltzTraP2's limit on the Fermi function's argument (fd._FD_XMAX) set to 60. For the second set, our script finds the mean squared velocity at each energy in bins of 0.005 meV, on up to eight randomly shifted k-meshes.", "BoltzTraP2 interpolated the bands from 1,019 k-points that symmetry leaves distinct, and misses further points near the edges by about 1 meV. The crystal's lattice planes lie up to 16.3 Å apart, so each k-point near a band edge was put on a line of 16 across the zone, at right angles to those planes. As a check, the sums were repeated with lines of half as many, and with a Fourier series that is smoother from one line to the next, each time with other random shifts. That changes the given tables of Seebeck coefficients and conductivities by 2% or less, with a coefficient's size taken as at least 86 μV/K and at most 500.", "The undoped crystal's own electrons and holes change the coefficient by 10 μV/K or more up to 10¹⁹ per cm³ at 600 K and up to 10¹⁹ at 900 K, and the second set's often at heavier doping and lower temperature too. Those values, of which some even have their sign reversed, hang on the gap, and on giving electrons and holes the same relaxation time.", "The highest power factor is sought among the dopings of 10¹⁷ to 10²¹ per cm³ that give the coefficient the carriers' own sign, and leave the Fermi level within 0.5 eV of the gap. At 300 K its coefficient is under 100 μV/K in size, so the carriers' own conduction of heat would leave a poor thermoelectric."]}, "run_times": {"this_property": ["r²SCAN+SOC single point with band energies, 12 runs (18 atoms, 48 k-points): from 21 s (bands at 2 k-points) to 3.0 min (bands at 65 k-points) on 16 vCPUs, summing to 14 min.", "Gaussian-process model of a hybrid's correction to the bands, 4 runs: 1 to 2 s each on 4 vCPUs (Intel Xeon), summing to 5 s.", "HSE06+SOC single point with band energies, 6 runs (18 atoms, 12 k-points, light settings): from 1.8 min to 2.7 min (both of those: bands at 9 k-points) on 32 vCPUs (Intel Xeon), summing to 13 min.", "r²SCAN+SOC single point with band energies, 9 runs (18 atoms, 48 k-points): from 87 s to 10 min (both of those: bands at 73 k-points) on 16 vCPUs (Intel Xeon), summing to 31 min.", "BoltzTraP2, band interpolation and Boltzmann transport, 3 runs (18 atoms, 10 bands): from 31 s (607 irreducible k-points) to 49 s (1,019 irreducible k-points) on 4 vCPUs (AMD EPYC), summing to 1.9 min.", "Together these used 19 vCPU-hours."]}}